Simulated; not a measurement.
{"film": "amorphous In–Ga–Zn oxide (In:Ga:Zn = 3:2:1)", "defect": "one H in an oxygen vacancy", "method": "Plane-wave PAW DFT in VASP 6.6.1, with the potentials In_d, Ga_d_GW, Zn, O and H, at 450 eV, in a periodic amorphous cell of about 72 metal atoms, made self-consistent at the one k-point (¼, ¼, ¼). Each run begins with a rough one in PBEsol, which in a charged cell gives a BRMIX warning, as it starts from neutral atoms. Every run is a single point at a structure that r²SCAN relaxed in our DFT code, in a cell that a learned potential had quenched. A defect's structure is a minimum from a search about one site. It needn't be the lowest there, nor its charge the stable one. The cell has one defect for about 100 O, and a uniform background cancels any charge. Its O are matched to the perfect film's by the least movement, which also names any vacant site, and a distance from the defect is from the nearest of that site and its H. r²SCAN and LAK are meta-GGAs, and HSE06 is a screened hybrid. A shift is a core electron's binding energy, as XPS sees it, less its element's mean in the perfect cell. An initial-state shift has no hole, and is that of the depth of r²SCAN's 1s level, for the metals too. A shift with the hole comes from the cost in total energy of taking an electron from one atom's O 1s, In 3d, Ga 2p or Zn 2p shell and out of the cell, while the valence electrons relax, without spin, and the atoms and the other core electrons are held. That cost less the 1s level's depth is set against its mean over eight O, or two atoms of that metal, drawn at random from the perfect cell, and the difference is added to the initial-state shift. A defect's cell is aligned with the perfect one on the levels of the half of the atoms that lie furthest from the defect. The atoms described are any hydroxyl's O, the nearest metal to any H on metal and, where electrons are trapped, the nearby metal or pair of metals whose spheres gain most s electrons in r²SCAN. Beside an H, those must also match the metals that hold the electrons in our DFT code. If that leaves no O or no metal, the most changed one is added, which is that within 4 Å whose 1s level the defect moves most, up or down. In, Ga and Zn count as bonded to O within 2.65, 2.35 and 2.5 Å, and to H within 2.45, 2.2 and 2.25, and H to O within 1.3.", "film's_making": "The film is modelled by 8 cubic, periodic and stoichiometric cells of 174 atoms, with no surface and no hydrogen of their own. A learned potential cooled each from a melt, at 10 K/ps from 1,900 to 700 K, at no pressure. r²SCAN relaxed the cells to zero pressure, though a cube keeps a shear stress of about 1 GPa, and aged them: it put a vacancy (neutral, and +2) or a proton at each O, or a hydride beside each metal atom, relaxed, undid that and relaxed again, and kept any form that was over 0.04 eV lower with no O–O or metal–metal bond. A wider search can still find lower ones. A sputtered or ALD film isn't made so, and its structure may differ.", "known_errors": "An initial-state shift can have the wrong sign beside a defect: in our first 450 or so defects, r²SCAN's hole added 0.4 to 1.0 eV at a hydroxyl, and took 0.3 to 1.0 eV from a metal with trapped electrons, 0.2 ± 0.1 from a hydride's metal and 0.1 ± 0.2 from an O beside a vacancy. Beside a charged defect that was alone, with no free carriers, the shifts would be roughly 0.2 eV higher for each positive charge and lower for each negative one, which can be 100% of them, and that isn't added. The few drawn atoms leave the zero of the shifts with a hole unsure by about 0.04 eV, or 8% of a shift of 0.5 eV. In five defects' cells, a cutoff of 600 eV or four k-points moved r²SCAN's shifts by at most 0.01 eV, or 2% of their mean size. Between gases, such shifts were within about 5% of those of PySCF with all electrons, though each metal had only two or three gases. No larger cell was tried, and no second code has repeated a film.", "lab_check": "Against hydroxyls' measured O 1s shifts in eight crystalline hydroxides and oxyhydroxides, r²SCAN's were 14% (0.16 eV) off on average, mostly too small, which passes our bar of 25%. LAK's and HSE06's were 12% off. In amorphous InGaZnO₄, ZnGa₂O₄ and ZnAl₂O₄, seven separations of O 1s from a metal's line, less the same in that metal's own oxide, were 92% (0.23 eV) off in r²SCAN, which misses that bar, though the sources themselves scatter by 0.1 to 0.3 eV. The shifts of metal–metal bonds in GaSe and InSe had the right sign and were 33% too small, but are too few for a test. No shift at a vacancy or a hydride was checked.", "series": "XPS shifts: single H atoms in oxygen vacancies in amorphous In–Ga–Zn oxide (In:Ga:Zn = 3:2:1)", "cell": {"name": "cell 7, site 76", "atoms_with_no_defect": "In36 Ga24 Zn12 O102", "side_Å": 13.07, "film's_density_g/cm³": 6.15}, "charge": "−1", "hydrogen_is": "H on metal", "metals_about_the_vacant_site_in_the_perfect_film": "In3", "atoms_within_4_Å_of_the_defect_or_described_below,_by_their_numbers_in_this_cell,_xyz_in_Å": "the vacant site: 0.75 -0.46 -0.81; H 173: 0.00 0.00 0.00; In 27: -1.04 0.06 1.56; In 31: 2.05 -1.86 -1.17; In 34: 0.29 1.90 -0.59; In 14: -0.23 -0.76 -2.53; O 81: 2.62 -0.92 0.71; O 88: -1.67 1.54 -1.22; O 123: -0.32 2.11 1.62; O 112: 0.64 -0.24 2.78; O 83: 0.39 1.48 -2.91; O 93: 2.35 2.01 -0.66; O 97: -1.98 -1.81 1.50; O 147: -1.83 -2.09 -1.87; O 132: -0.10 -3.62 -0.52; Ga 45: 1.88 -1.50 2.28; O 133: -3.06 0.69 1.19; In 25: 3.64 0.93 0.54; O 171: 3.36 -2.08 -2.81; O 98: 0.09 -2.37 -3.96; O 106: 4.59 -0.11 -1.03; In 11: -2.23 -3.22 -0.04; O 131: 2.74 -3.83 -0.43; O 135: 0.07 3.93 -0.29; O 154: -1.93 -0.01 -3.69", "about_this_form": ["Its H is bonded as at charge +1, and metals nearby trap the two further electrons. Except in Ga-rich films with no In, such forms nearly always lie over their site's form at +1 in HSE06, even with the Fermi level at the conduction edge."], "atoms": [{"line": "O 1s of atom 88", "is": "the most changed O within 4 Å", "neighbours_(and_how_many_O_each_metal_has)": "In at 2.06 Å (5 O), In at 2.09 Å (5 O), In at 2.10 Å (6 O)", "from_the_defect_Å": 2.58, "in_the_perfect_film": "In at 2.11 Å (5 O), In at 2.15 Å (6 O), In at 2.22 Å (6 O), In at 2.40 Å (6 O)", "moved_from_there_Å": 0.36, "initial-state_shift_in_r²SCAN_eV": -0.65, "of_which_the_change_from_the_perfect_film_eV": -0.43, "shift_with_the_hole_eV": {"r²SCAN": -0.76, "LAK": -0.79, "HSE06": -0.78}}, {"line": "In 3d of atom 27", "is": "the nearest metal to an H on metal", "neighbours": "O at 2.10, 2.10, 2.15, 2.17 and 2.43 Å; H at 1.87 Å; nearest metal In at 3.12 Å", "from_the_defect_Å": 1.87, "in_the_perfect_film": "O at 2.06, 2.09, 2.11, 2.14 and 2.32 Å; nearest metal In at 3.26 Å", "moved_from_there_Å": 0.11, "initial-state_shift_in_r²SCAN_eV": -0.26, "of_which_the_change_from_the_perfect_film_eV": -0.45, "shift_with_the_hole_eV": {"r²SCAN": -0.37, "LAK": -0.41, "HSE06": -0.4}}, {"line": "In 3d of atom 31", "is": "a metal with a share of the trapped electrons", "neighbours": "O at 2.11, 2.18 and 2.21 Å; nearest metal In at 2.88 Å", "from_the_defect_Å": 1.95, "in_the_perfect_film": "O at 2.08, 2.10, 2.13, 2.14 and 2.37 Å; nearest metal Ga at 2.93 Å", "moved_from_there_Å": 0.58, "s_electrons_gained_in_r²SCAN": 0.15, "initial-state_shift_in_r²SCAN_eV": 0.42, "of_which_the_change_from_the_perfect_film_eV": 0.17, "shift_with_the_hole_eV": {"r²SCAN": -0.17, "LAK": -0.18, "HSE06": -0.18}}, {"line": "In 3d of atom 14", "is": "a metal with a share of the trapped electrons", "neighbours": "O at 2.17, 2.19, 2.19 and 2.36 Å; nearest metal In at 2.88 Å", "from_the_defect_Å": 2.01, "in_the_perfect_film": "O at 2.08, 2.13, 2.14, 2.15, 2.39 and 2.40 Å; nearest metal In at 3.10 Å", "moved_from_there_Å": 0.33, "s_electrons_gained_in_r²SCAN": 0.11, "initial-state_shift_in_r²SCAN_eV": 0.36, "of_which_the_change_from_the_perfect_film_eV": 0.52, "shift_with_the_hole_eV": {"r²SCAN": -0.2, "LAK": -0.22, "HSE06": -0.23}}], "other_atoms_within_4_Å": {"columns": "the atom (and its neighbours), its distance from the defect in Å, its initial-state shift in r²SCAN, and the change in that from the perfect film, in eV", "rows": ["In 34 (5 O and 1 H, was 6 O) 2.01 -0.29 0.17", "O 81 (In2Ga) 2.46 -0.01 0.01", "O 123 (In3Ga) 2.68 -0.24 -0.34", "O 112 (In2Ga) 2.86 -0.34 -0.17", "O 83 (In4) 2.88 0.33 0.05", "O 93 (In2Zn) 2.95 -0.08 0.14", "O 97 (In3Ga) 3.07 -0.12 -0.12", "O 147 (In4) 3.24 -0.08 0.13", "O 132 (In2Ga) 3.29 0.22 0.14", "Ga 45 (4 O) 3.31 0.10 0.03", "O 133 (In4) 3.36 -0.10 -0.12", "In 25 (5 O) 3.48 -0.06 -0.01", "O 171 (InGaZn) 3.66 -0.36 -0.25", "O 98 (In2Ga) 3.74 -0.07 -0.11", "O 106 (In2Ga, was In3Ga) 3.87 -0.11 -0.38", "In 11 (6 O) 3.91 -0.59 0.09", "O 131 (In2Ga2) 3.93 0.32 0.03", "O 135 (InGaZn) 3.94 -0.74 -0.07", "O 154 (In3Ga) 3.96 -0.09 0.02"]}, "initial-state_shifts_in_r²SCAN_of_the_cell's_101_O": {"mean_change_from_the_perfect_film_of_the_16_within_4_Å_eV": -0.09, "greatest_eV": {"here": 0.69, "at_the_same_sites_in_the_perfect_film": 0.69}, "number_over_+0.8_eV": {"here": 0, "at_the_same_sites_in_the_perfect_film": 0}}, "rough_addition_to_the_shifts_beside_the_defect_if_it_were_alone,_with_no_background_or_free_carriers,_as_a_point_charge_in_the_film's_calculated_static_permittivity_eV": -0.18, "mean_seconds_for_one_hole_on_16_vCPUs,_with_the_last_two_starting_from_r²SCAN's_orbitals": {"the start in PBEsol": 314, "r²SCAN": 485, "LAK": 634, "HSE06": 3174}, "run_times": ["r²SCAN ground state, with core levels and field gradients, in VASP, 2 runs (174 atoms): 727 to 1,096 s each on 16 vCPUs (AMD EPYC, Intel Xeon).", "single points with a core hole in r²SCAN, then LAK, then HSE06, in VASP, 4 runs (174 atoms): 3,582 to 5,564 s each on 16 vCPUs (AMD EPYC).", "LAK ground state, with core levels and field gradients, in VASP (174 atoms): 874 s on 16 vCPUs (AMD EPYC).", "HSE06 ground state, with core levels and field gradients, in VASP (174 atoms): 3,061 s on 16 vCPUs (Intel Xeon)."]}